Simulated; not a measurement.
{"formula": "NiC4O4·4H2O", "space_group": "C2/c", "property": "refractive index and optical absorption", "method": {"name": "r²SCAN+U+rVV10 by independent particles, moved to HSE06's gap, without excitons, local fields, phonons or spin–orbit coupling", "program": "dft", "known_error": "We have no test on magnets, and in our tests on 54 other crystals with direct gaps over 1.2 eV, it missed the refractive index measured below the gap by 3% on average."}, "notes": ["In a magnet one shift for all transitions is crude, and those within an ion's own shell, which colour many such crystals, are missing. Local fields would lower the index and the absorption most for light polarised perpendicular to its chains.", "The onsets share the error of HSE06's gap. In our tests on 44 magnetic insulators of 3d metals, HSE06 missed the measured gap, mostly an edge of absorption, by 0.7 eV on average, and was usually too wide.", "Coordinates of k are in the reciprocal axes of the conventional cell.", "The remaining notes are on the crystal's structure and ground state.", "In our tests on oxides of divalent Mn or Ni, the gap in r²SCAN with a U was mostly too narrow, by up to 1.8 eV.", "r²SCAN+U+rVV10 can choose the wrong magnetic order, or give one to a crystal that really has none."], "caution": "Some of these results are doubtful; see the notes after them.", "structure": {"cell": {"a": 8.693, "b": 13.301, "c": 6.556, "beta": 98.76}, "sites": [["Ni", "4c", 0.25, 0.25, 0], ["H", "8f", 0.0992, 0.2491, 0.616], ["H", "8f", 0.138, 0.1273, 0.2426], ["H", "8f", 0.1477, 0.0664, 0.0445], ["H", "8f", 0.2054, 0.1525, 0.6265], ["C", "8f", 0.0259, 0.4242, 0.9954], ["C", "8f", 0.1169, 0.4824, 0.5043], ["O", "8f", 0.0513, 0.3318, 0.9892], ["O", "8f", 0.1182, 0.133, 0.0932], ["O", "8f", 0.1888, 0.2156, 0.6962], ["O", "8f", 0.2572, 0.4598, 0.508]], "relaxed_in": "r²SCAN+U+rVV10 (U = 2.4 eV on Ni)", "starting_structure": "a measured one from the Crystallography Open Database"}, "values": {"refractive_index_at_long_wavelengths": 1.75, "electronic_permittivity": 3.05, "refractive_index_at_589_nm": 1.8, "refractive_index_at_589_nm_by_polarisation": {"perpendicular to the ab plane": 1.52, "along a": 1.91, "along b": 1.95}, "birefringence_at_long_wavelengths": 0.366, "birefringence_at_589_nm": 0.431, "abbe_number": 16, "onset_of_direct_absorption_at_1_per_μm_eV": 4.33, "onset_above_band_gap_eV": 0.85, "onset_of_direct_absorption_at_10_per_μm_eV": 4.42, "direct_absorption_at_589_nm_per_μm": 0, "efficiency_of_an_ideal_solar_cell_0.5_μm_thick_by_direct_absorption_percent": 0.5}, "ground_state": {"method": "r²SCAN+U+rVV10", "program": "dft", "energy_above_hull_meV_per_atom": 147, "magnetic_order": "antiferromagnetic", "kind_of_order_is_decided_in_this_method": false}, "notes_on_the_results": {"notes": ["Every transition is moved up by 0.72 eV, which makes the least direct gap 3.48 eV, as in HSE06. That is also its band gap.", "The transition across r²SCAN+U+rVV10's least direct gap, at the zone-boundary point k = (0, 1, 0), is weak: its Kane energy 2|p|²/m is 0.04 eV, as a mean over polarisations. The first transition at that point whose mean Kane energy is 1 eV or more lies 0.89 eV higher.", "Direct absorption that is under 1 per μm, but can still matter in a thick piece, begins at the least direct gap of 3.48 eV.", "Some polarisation reaches 1 per μm at 3.53 eV, but from 3.76 to 4.18 eV none does, and only at 4.54 eV do they all. The first polarisation lies at 33° from c and the last at 4° from c, 36° apart. In between, the strongest absorption falls back to 0.62 per μm, at 3.89 eV.", "Up to 10 eV, the mean ε₂, smoothed, has peaks of 12 at 4.7 eV and 1.8 at 8.0 eV.", "A weaker band lies below the main absorption, and the onset at 1 per μm may be either's.", "The remaining notes are on the crystal's structure and ground state.", "The magnetic order is undecided, since the lowest states are too close to rank with confidence."]}, "run_times": {"this_property": ["HSE06 single point with band energies (42 atoms, 24 k-points, bands at 3 k-points, spin-polarised): 77 s on 16 vCPUs (AMD EPYC).", "r²SCAN+U+rVV10 single point with independent-particle optics, 2 runs (42 atoms, 120 k-points, spin-polarised): 2.3 min (1 k-point for the optics, 68 empty bands) and 51 min (106 empty bands) on 16 vCPUs (AMD EPYC).", "Together these used 15 vCPU-hours."]}}